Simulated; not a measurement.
{"formula": "CuAlP2Se6", "space_group": "R3", "property": "point defect", "of": {"defect": "Se vacancy", "site": ["Se", "9b", 0.0252, 0.6497, 0.9774]}, "method": {"name": "r²SCAN+rVV10 supercell at one k-point, searched from several starting structures in PBEsol, corrected for its size, and set against HSE06's band edges", "program": "VASP 6.6.1, with our DFT code for the band edges and the permittivity, and pydefect 0.10.1 for the correction", "known_error": "Seven anion vacancies' levels were 0.6 eV from measured ones on average; formation energies were 0.5 eV off for Schottky and Frenkel pairs, nearly all in halides, and a like calculation of neutral oxygen vacancies was 0.8 eV off."}, "notes": ["Charges from +2 to −2 were calculated, in a supercell of 50 atoms whose images lie 9.9 Å apart. There, at one mean-value k-point, away from Γ, VASP relaxed 15 defect structures with PBEsol, and then, with r²SCAN+rVV10, the best at each charge that the defect held. A relaxation stops, often at its first step in the second functional, once it is predicted to gain under 4 meV more in the first or 8 meV in the second, and that gain is counted. One that runs out of steps may have up to 50 meV left. The size correction (after Kumagai and Oba) uses a static permittivity of 5.6 to 12.8 by axis. Of two sites it is on the one that is lowest at a charge of 0, by 0.19 eV in PBEsol. Its other charges were started only there, and on another site its levels may differ.", "Only the nearest neighbours are listed, so longer bonds may be left out.", "The remaining notes are on the crystal's structure and ground state.", "r²SCAN+rVV10 puts Cu's and Ag's filled d levels too high, so such a compound's gap is typically 0.6 to 1.1 eV too narrow, and can close."], "caution": "Some of these results are doubtful; see the notes after them.", "values": {"stable_charges": null, "transition_levels": null, "formation_energy_with_fermi_level_at_valence_band_top_eV": null, "formation_energy_with_fermi_level_in_mid_gap_eV": null}, "structure": {"cell": {"a": 6.299, "c": 20.07}, "sites": [["Cu", "3a", 0, 0, 0], ["Al", "3a", 0, 0, 0.4033], ["P", "3a", 0, 0, 0.6747], ["P", "3a", 0, 0, 0.7848], ["Se", "9b", 0.0105, 0.3477, 0.1454], ["Se", "9b", 0.0252, 0.6497, 0.9774]], "relaxed_in": "r²SCAN+rVV10", "starting_structure": "a calculated one from the Materials Project"}, "ground_state": {"method": "r²SCAN+rVV10", "program": "our DFT code", "energy_above_hull_meV_per_atom": 0, "magnetic_order": "none"}, "notes_on_the_results": {"notes": ["The band edges are HSE06's, by our DFT code, 2.3 eV apart. Aligned by the mean electrostatic potential, HSE06's valence-band top lies 0.41 eV below r²SCAN+rVV10's, and its conduction-band bottom 0.21 eV above r²SCAN+rVV10's, whose gap is 1.65 eV with the supercell's settings. Unless it is said below, a deep level stays put while those edges move, so its depth changes by that edge's shift.", "The defect's levels aren't settled, since at a charge of +2 and +1 the whole cell rearranged. Started from the same rearrangement, the perfect supercell gains nothing that matters in PBEsol, so the rearrangement is the defect's own, and reaches too far for this cell.", "The study goes on without counting those runs of the defect, so none of the numbers below is settled. That leaves no calculated state at a charge of +2 and +1, though one there may be stable. It may lie far lower, so any formation energy below may be far too high, and any charge beyond those that were calculated is a guess. As the Fermi level rises through the gap, the defect's charge goes from 0 to −2. (0/−2) lies 1.81 eV above the valence-band top and 0.45 eV below the conduction-band bottom. It takes more than one electron at once (negative U), and there the charge −1 lies 0.15 eV higher.", "At a charge of 0, one Cu atom nearby moves 2.0 Å, and then has 4 Se at 2.39 to 2.68 Å. At a charge of −2, one Cu atom nearby moves 2.0 Å, and then has 4 Se at 2.40 to 2.47 Å.", "Formation energy, not settled: 0.64 eV with the Fermi level in mid-gap (0.64 eV at the valence-band top and −0.26 eV at the conduction-band bottom), under the conditions of growth that favour the defect most, with a chemical potential, counted from the element at 0 K, of −0.13 eV for Se, in equilibrium with solid Cu₂P₇ from the Materials Project, solid CuAl₅Se₈ (structure by analogy) and solid CuP₂Se from OQMD. Under the conditions that favour it least, it costs 0.13 eV more. Where the energy is below zero, the defect would form until it had moved the Fermi level.", "At a charge of −2 the defect can capture a hole from the valence-band top, which frees 1.66 eV. Its luminescence isn't settled, since its levels aren't, so these numbers are only for information. The atoms then move, by 4.1 amu^½ Å in mass-weighted distance, and give 0.30 eV to phonons, so the emission peaks at 1.36 eV. Of that relaxation, 0.04 eV is the correction for the cell's size, mostly for the ions' polarisation beyond it. The motion and its forces are only those within the cell. By the forces that set off that motion, the phonons' mean energy is 21 meV, and so the Huang–Rhys factor is 14. That makes the band 0.19 eV wide at half its height in the cold, and 0.30 eV at 300 K. The two states' parabolas cross 1.5 eV up, which is the classical barrier to capture without light. Any error in HSE06's gap passes into these energies. This capture is at the level (−1/−2), 1.66 eV above the valence-band top and 0.60 eV below the conduction-band bottom. That isn't among the levels above, since the state at a charge of −1 misses being stable by 0.15 eV where it comes nearest. In that state, with one unpaired electron and 67% of the atoms' spin on two Se and one P, one Cu atom nearby moves 2.0 Å, and then has 4 Se at 2.41 to 2.52 Å.", "At a charge of +2 and +1 at least one starting structure didn't settle, or rearranged the whole cell, and is left out.", "These further numbers aren't settled. States at a charge of +2 and +1 aren't counted, since the whole cell rearranged. If they are counted, then by r²SCAN+rVV10's own states, at +2, +1, 0, −1 and −2, (+1/0) lies 0.40 eV above the valence-band top, and the uncounted state at a charge of +2 misses being stable by 0.23 eV. A carrier in a wide orbital is counted from its band edge there, and moves with it from r²SCAN to HSE06. The energy of so spread a hole depends on the cell. At its one k-point, the perfect crystal's highest filled level lies 0.08 eV below the valence-band top.", "The remaining notes are on the crystal's structure and ground state.", "The crystal's relaxation moved far from the starting structure."]}, "run_times": {"this_property": ["Our DFT code, r²SCAN single point, 2 runs (10 atoms): 11 s (50 k-points) and 23 s (196 k-points) on 4 vCPUs (AMD EPYC).", "Our DFT code, r²SCAN single point with band energies, 4 runs (10 atoms): from 14 s (50 k-points, bands at 25 k-points) to 20 s (50 k-points, bands at 64 k-points) on 4 vCPUs (AMD EPYC), summing to 66 s.", "Our DFT code, HSE06 single point with band energies (10 atoms, 50 k-points, bands at 3 k-points): 74 s on 16 vCPUs (Intel Xeon).", "Our DFT code, r²SCAN DFPT Γ-point phonons, permittivity and Born charges with their ground state (10 atoms, 81 k-points, further k-points of its own for the field's response): 62 s on 16 vCPUs (AMD EPYC).", "pydefect, finite-size charge corrections, 17 runs: 2 to 3 s each on 4 vCPUs (AMD EPYC), summing to 45 s.", "Its runs, timed or not, include those on the perfect crystal, and any on an element, but not those behind its hull of competing phases."]}}